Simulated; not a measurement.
{"formula": "SnV(PO4)2", "space_group": "P2_1/m", "property": "electric field gradients and quadrupole couplings", "method": {"name": "r²SCAN+U (U = 1 eV on V)", "program": "dft", "known_error": "In our tests on 74 crystals, none a known magnet or with a U, 83 quadrupole couplings lay typically 10% from the measured ones, but small ones can be far off, and in four salts with nearly degenerate d orbitals Fe's Mössbauer splittings were mostly 1.6 to 3 times too large."}, "notes": ["The gradients are for atoms at rest. Vzz is the tensor's principal value of largest size. A coupling is the size of eQVzz/h, for the isotope's tabulated quadrupole moment Q (Stone, IAEA, INDC(NDS)-0833, 2021). A site's number counts its element's sites in the structure's order.", "Spin–orbit coupling is left out, which can move the gradients at and beside Sn. In our tests it moved some heavy elements' by next to nothing, and Bi's in Bi₂Se₃ by over half.", "The gradients are those of the magnetic state, whose order, uneven filling of the orbitals or slight distortion can give a site a gradient or an asymmetry that the structure's symmetry forbids. Where it makes a site's atoms differ, the largest is given. An NQR line leaves out the hyperfine field of that order, which would split it.", "The remaining notes are on the crystal's structure and ground state.", "In our tests on oxides, the gap in r²SCAN with a U missed measured ones by 0.5 eV on average, and was about as often too wide as too narrow.", "r²SCAN+U can choose the wrong magnetic order, or give one to a crystal that really has none."], "caution": "Some of these results are doubtful; see the notes after them.", "values": {"sites": {"Sn": {"Vzz_1e21_V_per_m2": -7.2, "asymmetry": 0.93}, "V": {"Vzz_1e21_V_per_m2": -4.73, "asymmetry": 0.12, "Vzz_axis": "towards a neighbouring O", "isotope": "51V", "quadrupole_coupling_size_MHz": 5.95, "highest_NQR_line_MHz": 1.27}, "P1": {"Vzz_1e21_V_per_m2": -4.24, "asymmetry": 0.33}, "P2": {"Vzz_1e21_V_per_m2": -2.85, "asymmetry": 0.64}, "O1": {"Vzz_1e21_V_per_m2": 8.46, "asymmetry": 0.1, "isotope": "17O", "quadrupole_coupling_size_MHz": 5.24, "highest_NQR_line_MHz": 1.57}, "O2": {"Vzz_1e21_V_per_m2": 12.4, "asymmetry": 0.23, "isotope": "17O", "quadrupole_coupling_size_MHz": 7.68, "highest_NQR_line_MHz": 2.28}, "O3": {"Vzz_1e21_V_per_m2": 9.12, "asymmetry": 0.02, "isotope": "17O", "quadrupole_coupling_size_MHz": 5.65, "highest_NQR_line_MHz": 1.69}, "O4": {"Vzz_1e21_V_per_m2": 11.3, "asymmetry": 0.46, "isotope": "17O", "quadrupole_coupling_size_MHz": 6.99, "highest_NQR_line_MHz": 2.02}, "O5": {"Vzz_1e21_V_per_m2": 10.2, "asymmetry": 0.84, "isotope": "17O", "quadrupole_coupling_size_MHz": 6.3, "highest_NQR_line_MHz": 1.71}, "O6": {"Vzz_1e21_V_per_m2": -8.84, "asymmetry": 0.9, "isotope": "17O", "quadrupole_coupling_size_MHz": 5.47, "highest_NQR_line_MHz": 1.47}}}, "structure": {"cell": {"a": 4.922, "b": 5.879, "c": 9.961, "beta": 90.46}, "sites": [["Sn", "2e", 0.0621, 0.25, 0.2242], ["V", "2e", 0.4357, 0.25, 0.7293], ["P", "2e", 0.6351, 0.25, 0.4101], ["P", "2e", 0.8881, 0.25, 0.9132], ["O", "2e", 0.1889, 0.25, 0.8968], ["O", "2e", 0.3311, 0.25, 0.3752], ["O", "2e", 0.6751, 0.25, 0.5582], ["O", "2e", 0.8101, 0.25, 0.0623], ["O", "4f", 0.256, 0.5437, 0.1592], ["O", "4f", 0.2159, 0.5483, 0.6643]], "relaxed_in": "r²SCAN+U (U = 1 eV on V)", "starting_structure": "a calculated one from the Materials Project"}, "ground_state": {"method": "r²SCAN+U", "program": "dft", "energy_above_hull_meV_per_atom": 87, "magnetic_order": "antiferromagnetic"}, "notes_on_the_results": {"notes": ["By Löwdin's projections, V's d orbitals hold 3.49 electrons, and dxy + dx²−y² − (dxz + dyz)/2 − dz² is −0.06, with z along the axis of Vzz. These counts move charge from anions to cations, so they compare only between sites with like neighbours, and to about 0.03 electron. A positive imbalance makes Vzz more positive, but uneven p orbitals, which aren't counted, often outweigh it.", "Where the asymmetry is near 1, Vzz's sign and axis say little."]}, "run_times": {"this_property": ["r²SCAN+U single point with electric field gradients (48 atoms, 64 k-points, spin-polarised): 97 s on 16 vCPUs (AMD EPYC).", "r²SCAN+U single point (48 atoms, 64 k-points, spin-polarised): 2.8 min on 16 vCPUs (AMD EPYC).", "Together these used 71 vCPU-minutes."]}}